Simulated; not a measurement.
{"formula": "Tm6UO12", "space_group": "R-3", "property": "point defect", "of": {"defect": "interstitial Tm"}, "method": {"name": "HSE06 supercell at one k-point, with the atoms held where r²SCAN left them after a search in PBEsol, and corrected for its size, with the 4f electrons of Tm held in the core, as many as Tm³⁺ has", "program": "VASP 6.6.1, with our DFT code for the band gap and the permittivities, and pydefect 0.10.1 for the correction", "known_error": "This sort of defect wasn't checked systematically, but donors' levels deeper than 0.1 eV were 0.3 eV from measured ones on average, and anion vacancies' 0.5 eV; any level at which the 4f shell of Tm gains or loses an electron is missing, and so is any charge that needs one."}, "notes": ["Charges from +3 to +1 were calculated, in a supercell of 76 atoms whose images lie 9.8 Å apart. There, at one mean-value k-point, away from Γ, VASP relaxed six defect structures with PBEsol, and then, with r²SCAN, the best at each charge that the defect held. A relaxation stops, often at its first step in the second functional, once it is predicted to gain under 4 meV more in the first or 8 meV in the second, and that gain is counted. One that runs out of steps may have up to 50 meV left. The size correction (after Kumagai and Oba) uses a static permittivity of 13.9 to 15.1 by axis.", "Each charge's spin was chosen at a k-point that splits degenerate levels, and in PBEsol unless another came close there, so a higher one may be the true one. Only its likeliest places were calculated, so a lower one may have been missed. Only the nearest neighbours are listed, so longer bonds may be left out.", "The remaining notes are on the crystal's structure and ground state.", "Tm is calculated as trivalent, with its 4f electrons held in the core, so their moment and levels are left out. Its PAW file is pslibrary's, regenerated with an added f projector that was set by agreement with VASP.", "Tm's empty 4f level may really lie below the conduction band, and narrow the gap.", "Where empty 5f levels set the gap, that in r²SCAN can be far narrower than a hybrid functional's, and we haven't tested it against measurement.", "With spin–orbit coupling a gap in r²SCAN is usually too narrow, so it needn't be nearer the real one than the gap without.", "The ground state's values with spin–orbit coupling are our DFT code's without it, plus the changes that VASP finds in r²SCAN, since our DFT code can't add it with our PAW files that hold 4f electrons in the core."], "caution": "Some of these results are doubtful; see the notes after them.", "structure": {"cell": {"a": 9.787, "c": 9.18}, "sites": [["Tm", "18f", 0.0356, 0.2499, 0.6403], ["U", "3a", 0, 0, 0], ["O", "18f", 0.029, 0.2187, 0.3964], ["O", "18f", 0.0331, 0.1976, 0.8851]], "relaxed_in": "r²SCAN", "starting_structure": "a calculated one from the Open Quantum Materials Database"}, "values": {"host_band_gap_eV": 3.72, "stable_charges": null, "transition_levels": [{"charges": "+3/+2", "above_valence_band_eV": 1.97, "below_conduction_band_eV": 1.75}, {"charges": "+2/+1", "above_valence_band_eV": null, "below_conduction_band_eV": null}, {"charges": "+1/0", "above_valence_band_eV": null, "below_conduction_band_eV": null}]}, "ground_state": {"method": "r²SCAN", "program": "our DFT code", "energy_above_hull_meV_per_atom": 0, "magnetic_order_without_4f_moments": "none"}, "notes_on_the_results": {"notes": ["VASP then ran HSE06 on two of the defect's structures and on the perfect cell, with the atoms held. Those are the states that were stable in r²SCAN or might become so, and the hybrid hasn't tested any other charge. The valence-band top is the perfect cell's highest level, moved by r²SCAN's step from its k-point to the true top, and the gap of 3.7 eV is HSE06's by our DFT code. These values leave out spin–orbit coupling, which narrows the ground state's gap by 0.18 eV. The 4f electrons of Tm are held in the core, so any band edge, level or trapping that they would bring is left out.", "As the Fermi level rises through the gap, the defect's charge seems to go from +3 to +2, then +1, then 0. (+3/+2) lies 1.97 eV above the valence-band top and 1.75 eV below the conduction-band bottom. (+2/+1) isn't settled: at a charge of +1, a further electron may well be held like the one before it, but this method can't show by how much. (+1/0) isn't settled: at a charge of +1, a further electron may well be held like the one before it, but this method can't show by how much. It isn't known whether the defect can turn negative.", "Counting from the valence-band top, the study from r²SCAN's energies, in the same gap, has (+3/+2) at 2.10 eV; (+2/+1) not settled; (+1/0) not settled. That study's energy at a charge of +2 isn't plain r²SCAN's, whose self-interaction tends to spread a carrier. The trapped electron's energy is taken from its orbital, as calculated in the same structure without that carrier. Not all of that study's levels are settled.", "At a charge of +3, it has 6 O at 2.15 Å. At a charge of +2, with one unpaired electron and 89% of the atoms' spin on one U, it has 6 O at 2.15 Å.", "With self-interaction taken out, the study in r²SCAN traps an electron 1.62 eV from the conduction-band bottom, at a charge of +2. Methods can differ by half an eV or more on such a carrier, even on one structure.", "Much of the conduction-band bottom lies on U, whose 5f levels r²SCAN misplaces, so the defect's levels are less sure than usual.", "HSE06 often makes so wide a gap too narrow, by a few tenths of an eV or, in the widest, by over 2 eV, so levels may lie further from one edge or both than is given, and one just inside the true gap may be missed.", "The remaining notes are on the crystal's structure and ground state.", "The ground state's band edges weren't searched for again with spin–orbit coupling, so its gap with that may be too wide."]}, "run_times": {"this_property": ["Our DFT code, r²SCAN single point (19 atoms, 54 k-points): 11 s on 4 vCPUs (AMD EPYC).", "Our DFT code, HSE06 single point with band energies (19 atoms, 54 k-points, bands at 1 k-point): 93 s on 16 vCPUs (AMD EPYC).", "Our DFT code, r²SCAN single point with band energies (19 atoms, 100 k-points, bands at 4 k-points): 16 s on 4 vCPUs (AMD EPYC).", "Our DFT code, r²SCAN DFPT Γ-point phonons, permittivity and Born charges with their ground state (19 atoms, 81 k-points, 200-point k-mesh for the field's response in a reduced basis): 10 min on 16 vCPUs (AMD EPYC).", "pydefect, finite-size charge corrections, 13 runs: 2 to 3 s each on 4 vCPUs, summing to 28 s.", "Its runs, timed or not, include those on the perfect crystal, and the semilocal search for the defect's structures."]}}